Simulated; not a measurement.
{"molecule": "SH(NEt2)", "what": "The cross section and rate for the ionisation of (diethylamido)hydridosulfur by electrons, with its polarisability, in the gas", "formula": "C4H11NS", "ligands": {"NEt2": "diethylamido"}, "about": "Each species is calculated as one molecule in vacuum, in its lowest form found. Molecules are chosen to fill series, and some have never been made.", "series": ["The ions of MH(NEt2), in the gas", "The ions of SHX, in the gas", "The ions of SH₂₋ₙ(NEt2)ₙ, in the gas"], "method": {"structure": "The lowest form found of the neutral, a singlet, from starts that the learned potential OrbMol-v2 proposed. It was relaxed in ωB97X-D3(BJ), in PySCF.", "cross_section": "The binary-encounter-Bethe (BEB) model of Kim and Rudd (Phys. Rev. A 50, 3954), a formula with no fitted constant, on the binding and kinetic energies of Hartree–Fock orbitals from PySCF 2.15.1. Those are in def2-TZVP. The level with the largest share (99%) of the orbital that ωB97X-D3(BJ)'s ion lacks is moved to ωB97M-V's vertical ionisation energy, as is any that lies above that, and the others keep Hartree–Fock's energies, which are often too deep. The rates depend strongly on those levels, so they're rougher than the peak. It's the total over all the ions that a collision gives, but leaves out excitation followed by autoionisation. Orbitals of like energies are listed together. Atoms beyond Ne have that basis uncontracted, and SBKJC core potentials, after Huo and Kim (Chem. Phys. Lett. 319, 576). Ionisation from those cores is left out.", "on_G₀W₀'s_levels": "The same sum, on ωB97X-D3(BJ)'s orbitals in that basis, with their binding energies from PySCF's G₀W₀ (density-fitted, by analytic continuation), and with no level moved. Each estimates a band of the photoelectron spectrum, without spin–orbit coupling, though beyond about 20 eV a real band often breaks up into satellites. Levels that DFT puts deeper than 40 eV only keep DFT's energies, and are marked so. A level's make-up is Löwdin's, in the free atoms' orbitals.", "dipole_and_polarisability": "ωB97M-V without its VV10 term, in PySCF, with all electrons in x2c-TZVPPall and diffuse functions. The polarisability is the electronic part alone, from the dipole in small static fields."}, "checks_against_measurements": ["On 13 measured peak cross sections of main-group molecules (etchants, CO2 and halides of Si, Ga, Ge and Sn), BEB on Hartree–Fock's levels is off by a mean of 1.54 Å² (20.6%), and it misses the limits that were set beforehand (20% in values, 50% in their differences, and 85% of those with the right sign). Its mean signed error is -9.8%, and its largest is 3.71 Å². Its differences between related molecules are 38% off, and 10 of the 11 that are clearly not zero have the right sign. On those 13, BEB on G₀W₀'s levels is off by 22.7%, and misses the limits too. On 7 more (alcohols, oxides of nitrogen and C2H2), which are too few to judge, the two are off by 12.5% and 20.6%, or 16.1% and 19.5% with a rough value for SiMe4.", "The rates, and the cross sections away from the peak, aren't checked.", "On 240 measured photoelectron bands up to 20 eV, of 50 small closed-shell molecules with no metal (matched in order), G₀W₀ is off by a mean of 0.24 eV (1.6%) and at most 1.0 eV, which passes the limit of 3% that was set beforehand. On 58 measured first bands of closed shells, many with heavy atoms, G₀W₀ is off by a mean of 0.15 eV (1.3%) and at most 0.5 eV, which passes the limit of 3% that was set beforehand. Radicals' aren't checked.", "On 16 measured polarisabilities (of hydrides, halides, three metallocenes and OsO4), ωB97M-V is off by a mean of 0.31 Å³ (3.6%), which passes the limit of 6% that was set beforehand, as do its trends. It had no case like this one, so this counts as unchecked."], "vertical_ionisation_energy_eV": {"ωB97M-V": 8.89, "PBE0-D3(BJ)": 8.74, "r²SCAN-D4": 8.65, "B2GP-PLYP-D3(BJ)": 8.9, "CCSD(T)": 8.97}, "Hartree–Fock_orbitals_[binding_eV,kinetic_eV,electrons]": [[9.7, 22.5, 2], [10.2, 41.7, 2, "moved to the ionisation energy"], [12.4, 28.0, 2], [13.1, 31.0, 2], [13.5, 36.3, 2], [14.0, 29.8, 4], [14.4, 25.9, 2], [15.2, 28.3, 2], [16.4, 25.1, 2], [16.6, 31.5, 2], [17.6, 30.2, 2], [17.7, 24.8, 2], [21.4, 32.0, 2], [22.7, 37.3, 2], [25.2, 28.4, 2], [27.1, 30.2, 2], [28.1, 36.2, 2], [33.8, 42.5, 2], [305.8, 435.9, 8], [423.9, 602.0, 2]], "BEB_cross_section_Å²": {"10 eV": 0.205, "12 eV": 0.858, "15 eV": 2.32, "20 eV": 5.9, "30 eV": 11.3, "50 eV": 15.8, "70 eV": 16.7, "100 eV": 16.2, "200 eV": 12.8, "500 eV": 7.43, "1000 eV": 4.48}, "its_peak": {"eV": 73, "Å²": 16.7}, "BEB_rate_coefficient_for_Maxwellian_electrons_m³_per_s": {"kT = 2 eV": {"value": 4.6e-16, "with_the_methods'_highest_and_lowest_ionisation_energies": [4.5e-16, 4.9e-16]}, "kT = 3 eV": {"value": 3.4e-15, "with_the_methods'_highest_and_lowest_ionisation_energies": [3.4e-15, 3.6e-15]}, "kT = 5 eV": {"value": 2.2e-14, "with_the_methods'_highest_and_lowest_ionisation_energies": [2.2e-14, 2.2e-14]}, "kT = 10 eV": {"value": 1.1e-13, "with_the_methods'_highest_and_lowest_ionisation_energies": [1.1e-13, 1.2e-13]}}, "on_G₀W₀'s_levels": {"G₀W₀_levels_[binding_eV,kinetic_eV,electrons,make-up]": [[9.2, 42.2, 2, "61% N 2p, 20% H 1s"], [9.3, 23.7, 2, "89% S 3p"], [11.8, 28.5, 2, "39% S 3p, 24% H 1s"], [12.4, 31.2, 2, "54% C 2p, 43% H 1s"], [12.6, 37.7, 2, "70% C 2p"], [13.3, 30.6, 4, "53% C 2p, 36% H 1s"], [13.6, 25.5, 2, "41% C 2p, 28% H 1s"], [14.4, 29.4, 2, "61% C 2p, 27% H 1s"], [15.4, 25.6, 2, "65% C 2p, 30% H 1s"], [15.4, 31.5, 2, "32% C 2p, 24% N 2p"], [16.3, 30.7, 2, "52% C 2p, 23% N 2p"], [16.4, 25.4, 2, "50% C 2p, 23% H 1s"], [19.3, 32.6, 2, "30% H 1s, 22% C 2p"], [20.4, 38.5, 2, "39% C 2s, 33% H 1s"], [22.2, 31.8, 2, "26% C 2s, 24% H 1s"], [23.6, 28.5, 2, "32% C 2s, 28% S 3s"], [24.6, 37.1, 2, "57% C 2s, 24% H 1s"], [28.7, 42.5, 2, "43% N 2s, 20% C 2s"], [279.8, 435.5, 8, "99% C 1s", "DFT's"], [392.7, 601.4, 2, "100% N 1s", "DFT's"]], "BEB_cross_section_Å²": {"10 eV": 0.235, "12 eV": 0.909, "15 eV": 2.79, "20 eV": 6.91, "30 eV": 12.9, "50 eV": 17.6, "70 eV": 18.5, "100 eV": 17.8, "200 eV": 13.9, "500 eV": 8.02, "1000 eV": 4.83}, "its_peak": {"eV": 71, "Å²": 18.5}, "BEB_rate_coefficient_for_Maxwellian_electrons_m³_per_s": {"kT = 2 eV": 5.2e-16, "kT = 3 eV": 4e-15, "kT = 5 eV": 2.5e-14, "kT = 10 eV": 1.3e-13}, "agreement": "Its first level, at 9.18 eV, is 3% above ωB97M-V's vertical ionisation energy. Its peak is 10% above that on Hartree–Fock's levels, and its rate at kT = 3 eV is 16% above theirs."}, "in_ωB97M-V": {"dipole_moment_D": 1.64, "mean_polarisability_Å³": 12.3}, "atoms_in_ωB97X-D3(BJ)_Å": "S 0.000 0.000 0.000; H 0.059 1.324 0.308; C 2.110 -1.169 2.026; C 2.482 -0.194 0.920; N 1.637 -0.319 -0.272; C 2.199 0.367 -1.440; C 1.537 -0.034 -2.749; H 2.820 -1.077 2.863; H 1.099 -0.974 2.411; H 2.140 -2.204 1.652; H 2.464 0.850 1.302; H 3.516 -0.392 0.593; H 2.151 1.469 -1.304; H 3.268 0.099 -1.476; H 1.595 -1.124 -2.891; H 2.046 0.457 -3.594; H 0.477 0.257 -2.770", "run_times": ["ωB97X-D3(BJ) relaxations of a neutral species, with its vibrations, and its single points in four functionals and with spin–orbit coupling, and its ions at that structure, its Hartree–Fock orbitals and its dipole in small fields, in PySCF (17 atoms): 492 s on 8 vCPUs (AMD EPYC).", "ωB97X-D3(BJ) single points of a neutral and its cation, with the neutral's Hartree–Fock orbitals and G0W0 levels, in PySCF (17 atoms): 69 s on 4 vCPUs (Intel Xeon)."]}